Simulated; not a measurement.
{"formula": "AgZn2AlO4", "space_group": "I-42m", "property": "phonon spectrum", "method": {"name": "harmonic phonons by finite displacements in r²SCAN", "program": "The DFT code for the forces and phonopy 4.13 for the interpolation, with our own scripts for the force constants and sums", "known_error": "In our tests of r²SCAN on insulators without moments, the highest optical frequency at Γ, without any longitudinal shift, was typically 1.3% from the measured one (91 crystals) and the entropy at 298 K 1.2% (62), with nine in ten within about 6 and 4%, but one soft polar mode was 30% too low."}, "notes": ["The force constants are from frozen waves at 4 distinct wavevectors, on a superlattice that is at least 9 Å across.", "The LO–TO splitting is from Born charges and ε∞ found by perturbation theory with r²SCAN.", "The optical frequencies at Γ are without the shift of the longitudinal modes.", "On a superlattice under 10 Å across the displacements may be off by 5% or more, since it has few of the long waves on which they rest.", "The sums over the modes are given whether or not the crystal survives to each temperature, and leave out anharmonicity and thermal expansion.", "An instability between the calculated wavevectors could be missed, as could a weak one to a uniform strain.", "The Debye temperature is that of a Debye spectrum with the same mean frequency, and can lie far from the usual one, which rests on the sound waves.", "The dispersion's lines are in the reciprocal axes of the conventional cell, and run from Γ up to the wave that doubles the primitive cell. A point with * is interpolated, which is least sure for the lowest branches, and can make a real mode imaginary. At ζ = 0 the longitudinal modes have their shift for that direction. On a superlattice under 10 Å across, a low mode with * can be off by half or more, as one was in our test of HfVGe.", "Wavevectors q are in the reciprocal axes of the conventional cell.", "The remaining notes are on the crystal's structure and ground state.", "r²SCAN puts Cu's and Ag's filled d levels too high, so such a compound's gap is typically 0.8 to 1.5 eV too narrow, and can close."], "structure": {"cell": {"a": 4.816, "c": 8.355}, "sites": [["Ag", "2a", 0, 0, 0], ["Zn", "4d", 0, 0.5, 0.25], ["Al", "2b", 0, 0, 0.5], ["O", "8i", 0.2025, 0.2025, 0.3679]], "relaxed_in": "r²SCAN", "starting_structure": "a calculated one from the Alexandria database"}, "values": {"has_imaginary_modes": false, "highest_frequency_cm-1": 795, "optical_frequencies_at_gamma_cm-1": [73, 73, 80, 132, 195, 195, 264, 273, 273, 354, 354, 423, 423, 448, 466, 466, 487, 688, 708, 708, 733], "highest_longitudinal_frequency_at_gamma_cm-1": 795, "frequencies_at_zone_boundary_cm-1": {"q = (1/2, 0, 1/2)": [50, 57, 81, 102, 120, 132, 148, 168, 184, 258, 284, 299, 336, 359, 390, 420, 443, 453, 507, 520, 691, 721, 725, 765], "q = (1/2, 1/2, 0)": [58, 59, 61, 84, 94, 110, 142, 142, 226, 279, 296, 318, 330, 350, 369, 400, 444, 450, 506, 510, 693, 717, 724, 756], "q = (0, 0, 1)": [59, 59, 68, 112, 112, 113, 165, 165, 177, 272, 296, 296, 352, 352, 390, 431, 450, 463, 463, 525, 698, 712, 712, 793]}, "dispersion_cm-1": {"(ζ, 0, 0)": {"ζ = 0": [0, 0, 0, 73, 74, 80, 132, 195, 196, 264, 273, 307, 354, 354, 423, 423, 448, 466, 487, 537, 688, 708, 733, 767], "ζ = 1/4*": [37, 40, 74, 75, 100, 107, 133, 178, 188, 259, 284, 302, 341, 352, 415, 426, 448, 456, 491, 536, 688, 711, 737, 761], "ζ = 1/2*": [46, 71, 79, 99, 124, 132, 144, 163, 179, 257, 292, 295, 336, 361, 397, 414, 431, 470, 489, 532, 691, 714, 744, 752], "ζ = 3/4*": [56, 72, 74, 109, 114, 120, 151, 159, 194, 269, 292, 296, 346, 356, 397, 413, 428, 476, 477, 527, 695, 713, 724, 778], "ζ = 1": [59, 59, 68, 112, 112, 113, 165, 165, 177, 272, 296, 296, 352, 352, 390, 431, 450, 463, 463, 525, 698, 712, 712, 793]}, "(ζ, ζ, 0)": {"ζ = 0": [0, 0, 0, 73, 74, 80, 132, 195, 196, 264, 273, 307, 354, 354, 423, 423, 448, 466, 487, 537, 688, 708, 733, 767], "ζ = 1/8*": [29, 34, 56, 73, 83, 101, 131, 186, 192, 268, 276, 302, 345, 352, 419, 428, 450, 457, 491, 535, 688, 710, 733, 765], "ζ = 1/4*": [50, 54, 67, 71, 116, 126, 147, 157, 182, 276, 285, 302, 327, 347, 406, 436, 437, 452, 497, 528, 689, 713, 731, 760], "ζ = 3/8*": [57, 58, 69, 78, 116, 118, 129, 157, 205, 279, 294, 317, 318, 345, 385, 412, 446, 447, 503, 517, 692, 716, 727, 757], "ζ = 1/2": [58, 59, 61, 84, 94, 110, 142, 142, 226, 279, 296, 318, 330, 350, 369, 400, 444, 450, 506, 510, 693, 717, 724, 756]}, "(0, 0, ζ)": {"ζ = 0": [0, 0, 0, 73, 73, 83, 132, 195, 195, 273, 273, 333, 354, 354, 423, 448, 463, 466, 466, 487, 688, 708, 708, 795], "ζ = 1/4*": [22, 22, 49, 78, 78, 89, 130, 192, 192, 277, 277, 325, 353, 353, 425, 435, 461, 466, 466, 497, 690, 709, 709, 795], "ζ = 1/2*": [42, 42, 67, 89, 89, 123, 124, 182, 182, 286, 286, 305, 352, 352, 413, 429, 455, 465, 465, 512, 693, 710, 710, 794], "ζ = 3/4*": [55, 55, 68, 104, 104, 116, 160, 171, 171, 283, 293, 293, 351, 351, 396, 431, 451, 464, 464, 522, 696, 712, 712, 794], "ζ = 1": [59, 59, 68, 112, 112, 113, 165, 165, 177, 272, 296, 296, 352, 352, 390, 431, 450, 463, 463, 525, 698, 712, 712, 793]}}, "density_of_states": {"bin_width_cm-1": 40, "percent_of_modes": [1, 12, 10, 8, 6, 1, 4, 8, 8, 3, 8, 6, 6, 2, 0, 0, 0, 9, 5, 3]}, "mean_frequency_cm-1": 341, "mean_frequency_by_element_cm-1": {"Ag": 84, "Zn": 173, "Al": 468, "O": 457}, "debye_temperature_of_the_mean_frequency_K": 654, "widest_gap_cm-1": 151, "branch_groups": [{"branches": 9, "range_cm-1": [0, 226], "kinetic_energy_percent": {"Zn": 55, "Ag": 31}}, {"branches": 11, "range_cm-1": [256, 537], "kinetic_energy_percent": {"O": 76, "Al": 13}}, {"branches": 1, "range_cm-1": [688, 697], "kinetic_energy_percent": {"O": 98}}, {"branches": 3, "range_cm-1": [708, 795], "kinetic_energy_percent": {"O": 61, "Al": 38}}], "zero_point_energy_meV_per_atom": 63.4, "vibrational_free_energy_meV_per_atom": {"50 K": 63, "100 K": 60, "200 K": 48, "298 K": 28, "600 K": -69, "1000 K": -253}, "vibrational_entropy_J_per_K_mol_atoms": {"50 K": 2.7, "100 K": 7.3, "200 K": 15.9, "298 K": 22.9, "600 K": 37.9, "1000 K": 50.1}, "isochoric_heat_capacity_J_per_K_mol_atoms": {"50 K": 4.7, "100 K": 9.1, "200 K": 15.7, "298 K": 19.3, "600 K": 23.2, "1000 K": 24.3}, "isochoric_specific_heat_at_298_K_J_per_g_K": 0.468, "mean_on_site_force_constant_N_per_m": {"Ag": 71, "Zn": 153, "Al": 432, "O": 227}, "rms_displacement_along_one_axis_at_298_K_Å": {"Ag": 0.13, "Zn": 0.091, "Al": 0.077, "O": 0.091}, "rms_displacement_along_one_axis_at_0_K_Å": {"Ag": 0.049, "Zn": 0.044, "Al": 0.045, "O": 0.055}, "rms_displacement_by_axis_at_298_K_Å": {"Ag": {"c": 0.15, "perpendicular to c": 0.119}, "Zn": {"c": 0.1, "perpendicular to c": 0.087}, "Al": {"c": 0.078, "perpendicular to c": 0.077}, "O": {"c": 0.097, "perpendicular to c": 0.088}}}, "ground_state": {"method": "r²SCAN", "program": "dft", "energy_above_hull_meV_per_atom": 91, "magnetic_order": "none"}, "notes_on_the_results": {"notes": ["The zone's boundary is listed only where a wave doubles the cell. The softest mode there has 92% of its kinetic energy on Ag, and moves the atoms mostly along c. Ag moves furthest."]}, "run_times": {"this_property": ["r²SCAN single point (8 atoms, 576 k-points): 15 s on 4 vCPUs (AMD EPYC).", "r²SCAN single point, 34 runs: from 11 s (8 atoms, 576 k-points) to 27 s (16 atoms, 288 k-points) on 16 vCPUs (AMD EPYC), summing to 10 min.", "r²SCAN DFPT permittivity and Born charges with their ground state (8 atoms, 245 k-points, further k-points of its own for the field's response): 54 s on 4 vCPUs (AMD EPYC 9R45).", "phonopy, phonon spectrum and thermal properties from given force constants (8 atoms): 3 s on 4 vCPUs (AMD EPYC).", "phonopy, phonon density of states from given force constants (8 atoms): 2 s on 4 vCPUs (AMD EPYC).", "phonopy, phonon dispersion from given force constants (8 atoms): 2 s on 4 vCPUs (AMD EPYC).", "Together these used 2.9 vCPU-hours."]}}